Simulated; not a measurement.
{"fragment": "SiH3SiH", "formula": "Si2H4", "face": "CoSi(100)", "about": "Part of a network of reactions for the thermal atomic layer deposition of CoSi on itself. The slab was cut from the crystal at rev-vdW-DF2's lattice (a = 4.419 Å), and is 7.5 Å thick, with its lowest 50% of atoms held and Co and Si outermost. In rev-vdW-DF2 it had the lowest surface energy, by only 1 to 3%, of 29 endings of 6 low-index faces that aren't polar, each in its smallest cell, at chemical potentials midway between those of the film's equilibria with its two neighbouring solids. In rev-vdW-DF2's tests of this slab with Cl, CO and an adatom, a finer k-mesh than the energies' moved an energy of adsorption by up to 0.008 eV (0.5%), a wider cell (where the site was the same) by 0.005 eV (0.3%), and more held layers by 0.01 eV (0.7%), where the percentages are of those energies' mean size. The clean slab has no moment in rev-vdW-DF2, but r²SCAN+rVV10 has a magnetic state that is 20 meV an atom lower, which isn't used.", "method": "Plane-wave PAW DFT. rev-vdW-DF2 made the structures and vibrations, from starts that learned potentials proposed, and r²SCAN+rVV10, optB88-vdW and RPBE are single points on those structures. optB88-vdW is close kin to rev-vdW-DF2, so their agreement shows little, and RPBE has no dispersion, so it binds large fragments too weakly. A star marks what is adsorbed. Each fragment is alone in its cell on a clean face, where a film that grows is crowded and rough. Energies are electronic, with no zero-point energy unless they say so. The slab is Co48Si48, with its lowest 48 atoms held, in a cell of 1.17 nm² by 25 Å, with a dipole correction. Its k-mesh is 2×2 shifted for structures and 3×3 for energies, which are extrapolated from a Gaussian smearing of 0.2 eV. Each energy had a search for lower electronic states. rev-vdW-DF2's also tested for a magnet, and the other methods have spin only where it found one. Free molecules and solids were relaxed in rev-vdW-DF2 too, in cells and meshes of their own, and each method has one cutoff for them and the slab. Atoms count as bonded within 1.22 times the sum of their covalent radii plus 0.1 Å, and hollows of different stacking aren't told apart. Wavenumbers are with the slab held still, so by the reduced mass the stretch of a bond to one of its atoms is too low, by up to about half where that atom is much the lighter.", "search": "The learned potential PET-MAD relaxed 40 starts, which were made by docking it at random sites. It then tried 16 changes to the lowest. Another learned potential relaxed 96 more starts. DFT relaxed 5 of the proposed structures.", "known_errors": ["Against 9 binding energies of H, O and small molecules on Ru, Rh and Ir, derived from measurements, the mean absolute error was 0.33 eV (29% of the mean size) in rev-vdW-DF2, 0.49 (43%) in r²SCAN+rVV10, 0.33 (29%) in optB88-vdW and 0.29 (25%) in RPBE. In rev-vdW-DF2, all of them were too strong. RPBE's error is mostly that of NH₃ and two alkanes, which it binds too weakly or not at all. In rev-vdW-DF2, 7 differences between them of over 0.2 eV (0.61 on average) were 25% off, and 100% had the right sign. So rev-vdW-DF2 missed our pass mark (0.2 eV and 25%, with differences under 50% off and 85% right in sign). Trends between faces are barely tested. No measured case had a halogen, a precursor or a large ligand, or was on Mo or a compound.", "A random 75 early fragments were searched again, about three times as hard and from another seed. In rev-vdW-DF2 that found a state over 0.1 eV lower (3% of a mean formation energy) in 6 of them, by at most 0.8 eV. The larger ones among them had had about 50 to 65 starts on PET-MAD, where later ones have 112."], "first_starts_that_became_something_else_on_PET-MAD": {"SiH2SiH* + H*": 2, "SiH3Si* + H*": 2, "SiH3* + SiH*": 1}, "formation_energy_eV": {"reaction": "2 SiH4(g) → SiH3SiH* + 2 H2(g)", "rev-vdW-DF2": -1.91, "r²SCAN+rVV10": -2.14, "optB88-vdW": -1.63, "RPBE": -1.11, "range": "1.03 eV, 61% of their mean size (0.51 eV without RPBE)", "signs": "agree"}, "in_rev-vdW-DF2": {"bonded": "Si to 2 Co and 3 Si; Si to 1 Co and 1 Si; H to 1 Co", "bonds_to_the_slab_Å": {"Si1–Co(s)": [2.33, 2.36], "Si1–Si(s)": [2.7, 2.74, 2.77], "Si3–Co(s)": [2.31], "Si3–Si(s)": [2.85], "H5–Co(s)": [1.53]}, "own_bonds_Å": {"Si1–H2": 1.51, "Si1–Si3": 2.44, "Si3–H4": 1.5, "Si3–H5": 1.79, "Si3–H6": 1.5}, "bader_charge_e": 0.15, "bader_charges_e": {"Si1": 0.72, "H2": -0.63, "Si3": 1.67, "H4": -0.64, "H5": -0.34, "H6": -0.64}, "work_function_eV": {"clean": 4.79, "with_it": 4.92}, "d_band_centre_of_the_bonded_atoms_when_clean_eV": -1.15, "largest_move_of_a_slab_atom_Å": 0.15, "wavenumbers_cm-1": "97 143 165 256 286 357 433 464 487 608 644 666 900 915 1777 2016 2078 2088", "poses_and_their_eV_above_it_on_the_structures_mesh": [["Si to 2 Co and 3 Si; Si to 1 Co and 1 Si; H to 1 Co", 0.0], ["Si to 2 Co and 3 Si; Si to 1 Co and 1 Si; H to 1 Co", 0.03], ["Si to 2 Co and 3 Si; H to 1 Co (×2); Si to 1 Co", 0.06], ["Si to 2 Co and 3 Si; H to 1 Co (×2); Si to 1 Co and 1 Si", 0.16], ["Si to 2 Co and 2 Si (×2); H to 1 Co (×2)", 0.45]], "structure_Å": "Si1 0.00 0.00 1.39; H2 -1.06 0.36 2.41; Si3 2.25 0.61 2.08; H4 2.82 -0.57 2.81; H5 3.70 1.47 1.46; H6 2.11 1.70 3.10; Co(s) -0.50 0.58 -0.85; Si(s) 1.67 -0.40 -0.75; Si(s) -2.07 -1.01 -0.02; Si(s) 1.04 2.17 0.02; Co(s) 0.10 -1.87 0.00; Co(s) 3.25 1.08 0.05"}, "run_times": ["a search for a fragment's poses with the learned potential PET-MAD (102 atoms): 252 s on 16 vCPUs (AMD EPYC).", "relaxations with a learned potential, and not DFT (102 atoms): 16 s on one shared H100.", "rev-vdW-DF2 relaxation of a slab, 6 runs (96 to 102 atoms): 26 to 144 s each on 16 vCPUs (AMD EPYC).", "rev-vdW-DF2 single point on a slab, with a search for lower electronic states, 3 runs (96 to 102 atoms): 18 to 636 s each on 16 vCPUs (AMD EPYC).", "r²SCAN+rVV10 single point on a slab, with a search for lower electronic states, 2 runs (96 to 102 atoms): 173 to 224 s each on 16 vCPUs (AMD EPYC).", "optB88-vdW single point on a slab, with a search for lower electronic states, 2 runs (96 to 102 atoms): 42 to 62 s each on 16 vCPUs (AMD EPYC).", "RPBE single point on a slab, with a search for lower electronic states, 2 runs (96 to 102 atoms): 36 to 52 s each on 16 vCPUs (AMD EPYC).", "rev-vdW-DF2 force constants of an adsorbate by finite differences in the DFT code (102 atoms): 877 s on 16 vCPUs (AMD EPYC)."]}